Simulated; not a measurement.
{"formula": "Ta5Zn", "space_group": "Cmmm", "property": "plasma frequency and Fermi velocity", "method": {"name": "r²SCAN", "program": "The DFT code and BoltzTraP2 26.3.1", "known_error": "In our tests on 28 metals, its plasma frequencies missed the measured ones by 13% in the median and were mostly too high, most of all in the magnets Fe and FeSn, at 1.7 and 2.6 times the measured."}, "notes": ["BoltzTraP2 interpolated the bands from 840 irreducible k-points. The sums over the Fermi surface are at 300 K, without spin–orbit coupling. The plasma frequency is Drude's, unscreened. All electrons are taken to have one mean free path λ, which isn't calculated. Correlations that make electrons heavier are left out."], "caution": "The crystal's structure or ground state is in some doubt; see the notes after the results.", "values": {"plasma_frequency_eV": 4.61, "rms_fermi_velocity_1e5_m_per_s": 3.82, "resistivity_times_mean_free_path_1e-16_ohm_m2": 9.44, "lowest_plasma_frequency_eV": 3.64, "highest_plasma_frequency_eV": 5.83, "resistivity_times_mean_free_path_along_best_axis_1e-16_ohm_m2": 6.12, "resistivity_times_mean_free_path_along_worst_axis_1e-16_ohm_m2": 14.6}, "structure": {"cell": {"a": 3.465, "b": 13.432, "c": 4.477}, "sites": [["Ta", "2a", 0, 0, 0], ["Ta", "4i", 0, 0.3354, 0], ["Ta", "4j", 0, 0.1628, 0.5], ["Zn", "2c", 0.5, 0, 0.5]], "relaxed_in": "r²SCAN", "starting_structure": "a calculated one from the Alexandria database"}, "ground_state": {"method": "r²SCAN", "program": "dft", "energy_above_hull_meV_per_atom": 90, "magnetic_order": "none"}, "notes_on_the_results": {"notes": ["The plasma frequency is 5.83 eV along a, 4.07 along c and 3.64 along b, with a root mean square of 4.61. On their own k-mesh, these sums have 0.97 states per eV and atom at the Fermi level.", "The resistivity times λ is 6.12 × 10⁻¹⁶ Ω m² along a, 11.7 along c and 14.6 along b, with a harmonic mean of 9.44.", "The remaining notes are on the crystal's structure and ground state.", "Another structure of this formula, one from Alexandria in space group P4/mmm, lies 35 meV per atom below the crystal."]}, "run_times": {"this_property": ["r²SCAN single point with band energies (6 atoms, 450 k-points, bands at 156 k-points): 14 s on 4 vCPUs (Intel Xeon).", "r²SCAN single point with band energies, 4 runs (6 atoms, 450 k-points): from 5 s (bands at 320 k-points) to 12 s (bands at 840 k-points) on 16 vCPUs, summing to 34 s.", "BoltzTraP2, band interpolation and Boltzmann transport, 3 runs (6 atoms, 7 bands): from 3 s (342 irreducible k-points) to 7 s (840 irreducible k-points) on 4 vCPUs (AMD EPYC), summing to 14 s.", "Together these used 11 vCPU-minutes."]}}